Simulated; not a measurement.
{"formula": "KZn2(BO3)Br2", "space_group": "R32", "property": "Bader charges", "method": {"name": "r²SCAN, with Bader's analysis of the density", "program": "our DFT code", "known_error": "In our tests on over 100 crystals, our DFT code's and VASP's mean charges of an element differed by 0.01 e in the median, and by about 0.3 e at most, in perchlorates, where our DFT code's match a calculation with all the electrons."}, "notes": ["A Bader charge is not an oxidation state: in a salt it's usually smaller, and in an alloy it also counts how the atoms share the space.", "Our own script averages the atoms' charges, and gives any maximum of the density on a bond between two like atoms of a non-metal or metalloid to those atoms.", "The remaining notes are on the crystal's structure and ground state.", "The gap in r²SCAN is typically 20 to 30% too narrow, by our tests."], "structure": {"cell": {"a": 4.967, "c": 28.367}, "sites": [["K", "3a", 0, 0, 0], ["Zn", "6c", 0, 0, 0.1917], ["B", "3b", 0, 0, 0.5], ["O", "9e", 0.7234, 0, 0.5], ["Br", "6c", 0, 0, 0.2763]], "relaxed_in": "r²SCAN", "starting_structure": "a calculated one from the Open Quantum Materials Database"}, "values": {"mean_charges_e": {"K": 0.86, "Zn": 1.29, "B": 2.42, "O": -1.49, "Br": -0.7}, "mean_basin_volumes_Å3": {"K": 22.7, "Zn": 11.7, "B": 1.7, "O": 16.8, "Br": 45.8}}, "ground_state": {"method": "r²SCAN", "program": "our DFT code", "energy_above_hull_meV_per_atom": 0, "magnetic_order": "none"}, "notes_on_the_results": {"notes": ["The basins leave out 6% of the cell, where the density is under 0.001 electrons per bohr³."]}, "run_times": {"this_property": ["Our DFT code, r²SCAN single point with Bader charges (9 atoms, 242 k-points): 15 s on 4 vCPUs (AMD EPYC)."]}}